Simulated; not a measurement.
{"property": "core-level binding energies and their shifts (XPS)", "surface": "bare Mo(110)", "species": "ZnEt2 (diethylzinc), adsorbed whole. Its Zn is bonded to 4 Mo of the surface; 1 of its C is bonded to 1 Mo of the surface.", "structure_from": "r²SCAN+rVV10 in our DFT code relaxed it, after a search with a learned potential. It's the lowest structure found in which the adsorbate stays whole, but the search also met a lower product of a reaction. In that functional it lies at -2.04 eV from the clean slab and the free adsorbate.", "series": ["Core levels after adsorption of ZnEt2 on the close-packed faces of bare metals, changing the metal", "Core levels after adsorption of ZnEt2 on the metals, nitrides and oxides that meet in selective deposition, changing the surface"], "slab": "The slab was cut from the bulk crystal, with 4 atomic layers. The lowest 2 are held at the bulk's places. Here its cell has 64 Mo, Zn, 4 C and 10 H in all, on 1.12 nm², which makes 0.89 of the added species per nm².", "definition": "A binding energy is the energy that takes one electron out of that atom's core shell, with the other electrons relaxed and the nuclei held, as in the main line of an X-ray photoelectron spectrum (XPS). It counts from the Fermi level. For a shift from a gas, the clean face's work function is added. A shift is this line less the other, so that a positive one is a higher binding energy. Its initial-state part is the change in the depth of the shell's Kohn–Sham level without a hole, and its final-state part is the rest, which is negative where the hole is better screened. Satellites, multiplets and vibrations are left out.", "method": "Plane-wave PAW DFT in VASP 6.6.1, in r²SCAN, RPBE and PBEsol, all on that one structure, with a cutoff of 450 eV, real-space projectors, Gaussian smearing of 0.15 eV, a Γ-centred 3×3 mesh, and the Coulomb kernel cut off across the vacuum. The PAW files are Mo_sv, Zn, C and H. Each energy is the difference of two self-consistent total energies, with and without the hole (ΔSCF). The hole is spherical and has no spin, and the rest of the core is frozen. The runs have no spin. The electron goes to the Fermi level. Our own classical correction, for a charge and its mirror image with the calculated dipole, takes out the repulsion of the hole's periodic images. Charges are Bader's, from critic2, and count the hole's own. They're only a rough guide to a shift, since a hole makes its atom's basin swell, and the border between two atoms of one element moves easily. So a species' gain of Bader electrons overstates what the hole draws from the slab, most of all where its atom is bonded to the surface. A bond here is a distance within about 0.4 Å of the sum of two covalent radii.", "scale": "The calculation gives only differences, so each functional is made to match one measured line of each element, which no shift depends on: Zn 2p3/2 at 1021.8 eV from the Fermi level in zinc (as given by the X-Ray Data Booklet); C 1s at 290.84 eV in CH4 gas (as given by Wang and Chong, 2025); Mo 3d5/2 at 227.9 eV from the Fermi level in molybdenum (as given by the X-Ray Data Booklet).", "known_errors": "Our lab check was on faces of metals, clean and with atoms or small molecules. r²SCAN missed 19 measured shifts of the substrate's own top atoms by 0.07 eV on average, or 20% of their mean size (RPBE by 0.06 eV and PBEsol by 0.06 eV), and by 0.1 at most, and had the right sign in 15 of the 15 of 0.2 eV or more. It missed 34 binding energies by 0.20 eV on average, or 0.05% (RPBE by 0.26 eV and PBEsol by 0.27 eV), and by 0.7 at most. In a change of those from one species or surface to another it missed by 0.29 eV, or 23% of the changes' mean size. That met our own marks. It had no case like this one, with such a species on this sort of substrate, so these values' errors may be larger. The scale of Zn is set in a metallic crystal, and carries over to other materials less well. On such scales r²SCAN's binding energies of gases were off from measurements by -0.1 to +0.1 eV for Sn, -1.2 to -0.3 eV for Ti, -1.1 to -0.3 eV for Cr, +0.3 to +0.4 eV for Fe and +0.2 to +0.9 eV for Co (at most 0.3%), and no other element was tested. A distance between such a line and another element's has that error too, and shifts between like compounds should be surer. On the molecules by which we chose the PAW files, r²SCAN's shifts differed on average from those of all-electron PySCF, whose whole core relaxes, by 0.14 eV for Zn (6%; 3 molecules; 0.29 eV in the final-state part alone), 0.05 eV for C (1%; 10 molecules; 0.03 eV in the final-state part alone) and 0.17 eV for Mo (3%; 4 molecules; 0.04 eV in the final-state part alone). In tests on Al, Cu or Ru, a line moved by 0.02 eV on average and 0.07 at most with the holes twice as far apart, at the same coverage (6 holes, in PBEsol); by 0.01 eV on average and 0.02 at most with a finer k-mesh (6 holes, in PBEsol); by 0.04 eV on average and 0.14 at most with a cutoff of 600 eV and exact projectors (6 holes, in r²SCAN). At the top of a tall species the holes' distance moved one by 0.11 eV. No thicker slab of a metal was tested. No shift of a surface species from a free molecule was checked against measurements, and such a one also has the error of the face's vacuum level. The lines are for this coverage, and include the field of the species in the other cells. In three PBEsol tests outside metals, a quarter of the coverage moved a line by 0.14 to 0.37 eV, or 14 to 27% of the species' change to the vacuum level. A line also depends on its structure: bonds 0.02 Å shorter moved one molecule's Hf 4f by 0.22 eV.", "substrate": {"about": "Its own lines are of a hole in a supercell of 64 atoms of the bulk crystal, at the slab's calculated lattice. The scales' crystals have lattices of their own, so even a pure metal's line can differ a little from the one that sets its scale.", "binding_energy_eV": {"Mo 3d5/2": {"r²SCAN": 227.9, "RPBE": 227.9, "PBEsol": 227.9}}, "clean_face's_work_function_eV": {"r²SCAN": 4.63, "RPBE": 4.45, "PBEsol": 4.74}, "work_function_with_the_species_in_r²SCAN_eV": 4.13}, "lines": [{"line": "Zn 2p3/2", "atom": "Zn1", "which_is": "Zn in ZnEt2, bonded to 2 C, and to 4 Mo of the surface", "atoms_like_it_with_itself": 1, "bond_lengths_ang": {"C": [1.98, 2.21], "surface Mo": [2.58, 2.58, 3.03, 3.1]}, "height_over_the_clean_face's_outermost_heavy_atom_ang": 2.1, "binding_energy_eV": {"r²SCAN": 1021.17, "RPBE": 1021.19, "PBEsol": 1021.19}, "shifts": [{"from": "free ZnEt2's Zn bonded to 2 C", "eV": {"r²SCAN": -2.61, "RPBE": -2.64, "PBEsol": -2.43}, "initial-state_part_in_r²SCAN_eV": 0.78, "final-state_part_in_r²SCAN_eV": -3.39}], "in_r²SCAN": {"bader_charge_without_and_with_the_hole_e": [0.36, 0.6], "species'_gain_of_bader_electrons_with_the_hole": 0.83, "correction_for_the_hole's_images_already_included_eV": 0.0}}, {"line": "C 1s", "atom": "C2", "which_is": "C in ZnEt2, bonded to 2 H, C and Zn, and to Mo of the surface", "atoms_like_it_with_itself": 1, "bond_lengths_ang": {"H": [1.1, 1.11], "C": [1.52], "Zn": [2.21], "surface Mo": [2.37]}, "height_over_the_clean_face's_outermost_heavy_atom_ang": 2.5, "binding_energy_eV": {"r²SCAN": 283.78, "RPBE": 283.84, "PBEsol": 283.9}, "shifts": [{"from": "free ZnEt2's C bonded to 2 H, C and Zn", "eV": {"r²SCAN": -1.05, "RPBE": -1.15, "PBEsol": -0.97}, "initial-state_part_in_r²SCAN_eV": 1.67, "final-state_part_in_r²SCAN_eV": -2.72}], "in_r²SCAN": {"bader_charge_without_and_with_the_hole_e": [-0.4, -1.17], "species'_gain_of_bader_electrons_with_the_hole": 0.64, "correction_for_the_hole's_images_already_included_eV": -0.01}}, {"line": "C 1s", "atom": "C3", "which_is": "C in ZnEt2, bonded to 2 H, C and Zn", "atoms_like_it_with_itself": 1, "bond_lengths_ang": {"H": [1.09, 1.1], "C": [1.53], "Zn": [1.98]}, "height_over_the_clean_face's_outermost_heavy_atom_ang": 3.5, "binding_energy_eV": {"r²SCAN": 283.12, "RPBE": 283.22, "PBEsol": 283.27}, "shifts": [{"from": "free ZnEt2's C bonded to 2 H, C and Zn", "eV": {"r²SCAN": -1.7, "RPBE": -1.77, "PBEsol": -1.61}, "initial-state_part_in_r²SCAN_eV": 0.82, "final-state_part_in_r²SCAN_eV": -2.52}], "in_r²SCAN": {"bader_charge_without_and_with_the_hole_e": [-0.28, -1.16], "species'_gain_of_bader_electrons_with_the_hole": 0.61, "correction_for_the_hole's_images_already_included_eV": -0.06}}, {"line": "C 1s", "atom": "C4", "which_is": "C in ZnEt2, bonded to 3 H and C", "atoms_like_it_with_itself": 1, "bond_lengths_ang": {"H": [1.09, 1.09, 1.1], "C": [1.53]}, "height_over_the_clean_face's_outermost_heavy_atom_ang": 4.1, "doubt": "The hole draws much of an electron from the slab, although it lies over 4 Å above the surface. That state may be weak in a spectrum, whose main line would then lie higher.", "binding_energy_eV": {"r²SCAN": 284.37, "RPBE": 284.44, "PBEsol": 284.36}, "shifts": [{"from": "free ZnEt2's C bonded to 3 H and C", "eV": {"r²SCAN": -1.36, "RPBE": -1.45, "PBEsol": -1.31}, "initial-state_part_in_r²SCAN_eV": 0.57, "final-state_part_in_r²SCAN_eV": -1.93}], "in_r²SCAN": {"bader_charge_without_and_with_the_hole_e": [0.04, -1.1], "species'_gain_of_bader_electrons_with_the_hole": 0.52, "correction_for_the_hole's_images_already_included_eV": -0.13}}, {"line": "C 1s", "atom": "C5", "which_is": "C in ZnEt2, bonded to 3 H and C", "atoms_like_it_with_itself": 1, "bond_lengths_ang": {"H": [1.09, 1.1, 1.12], "C": [1.52]}, "height_over_the_clean_face's_outermost_heavy_atom_ang": 2.8, "binding_energy_eV": {"r²SCAN": 284.5, "RPBE": 284.5, "PBEsol": 284.47}, "shifts": [{"from": "free ZnEt2's C bonded to 3 H and C", "eV": {"r²SCAN": -1.23, "RPBE": -1.38, "PBEsol": -1.2}, "initial-state_part_in_r²SCAN_eV": 1.56, "final-state_part_in_r²SCAN_eV": -2.79}], "in_r²SCAN": {"bader_charge_without_and_with_the_hole_e": [-0.04, -1.12], "species'_gain_of_bader_electrons_with_the_hole": 0.55, "correction_for_the_hole's_images_already_included_eV": -0.02}}, {"line": "Mo 3d5/2", "atom": "Mo6", "which_is": "surface Mo bonded to 10 Mo, and to C and Zn of the species", "atoms_like_it_with_itself": 1, "bond_lengths_ang": {"Mo": "2.73 to 3.22", "species C": [2.37], "species Zn": [2.58]}, "height_over_the_clean_face's_outermost_heavy_atom_ang": 0.2, "binding_energy_eV": {"r²SCAN": 227.76, "RPBE": 227.73, "PBEsol": 227.73}, "shifts": [{"from": "the substrate's own line", "eV": {"r²SCAN": -0.14, "RPBE": -0.17, "PBEsol": -0.16}, "initial-state_part_in_r²SCAN_eV": -0.04, "final-state_part_in_r²SCAN_eV": -0.1}], "in_r²SCAN": {"bader_charge_without_and_with_the_hole_e": [0.21, -0.25], "correction_for_the_hole's_images_already_included_eV": 0.0}}, {"line": "Mo 3d5/2", "atom": "Mo7", "which_is": "surface Mo bonded to 10 Mo, and to Zn of the species", "atoms_like_it_with_itself": 3, "bond_lengths_ang": {"Mo": "2.64 to 3.16", "species Zn": [3.03]}, "height_over_the_clean_face's_outermost_heavy_atom_ang": 0.0, "binding_energy_eV": {"r²SCAN": 227.7, "RPBE": 227.68, "PBEsol": 227.69}, "shifts": [{"from": "the substrate's own line", "eV": {"r²SCAN": -0.2, "RPBE": -0.22, "PBEsol": -0.21}, "initial-state_part_in_r²SCAN_eV": -0.08, "final-state_part_in_r²SCAN_eV": -0.12}], "in_r²SCAN": {"bader_charge_without_and_with_the_hole_e": [-0.02, -0.47], "correction_for_the_hole's_images_already_included_eV": 0.0}}], "agreement_of_the_functionals": {"shifts_whose_sign_they_agree_on": 7, "shifts_whose_sign_they_disagree_on": 0, "their_mean_span": "0.13 eV, or 11% of the shifts' mean size"}, "clean_face's_top_atoms'_binding_energies_in_r²SCAN_eV": ["Mo bonded to 10 Mo, 0.0 Å deep: 227.71", "Mo bonded to 14 Mo, 2.1 Å deep: 228.03"], "structure": {"about": "In Å, with z along the outward normal. The atoms with lines are numbered, and the rest of the species and the slab's nearest atoms follow.", "cell_ang": [[10.891, 0.0, 0.0], [-3.63, 10.268, 0.0], [0.0, 0.0, 22.0]], "atoms": ["Zn1 0.00 0.00 0.00", "C2 1.03 1.92 0.37", "C3 -1.03 -1.02 1.35", "C4 -2.13 -0.15 1.97", "C5 0.28 3.20 0.70", "Mo6 0.95 1.40 -1.95", "Mo7 1.84 -1.18 -2.09", "H -2.65 -0.68 2.77", "H -1.73 0.77 2.39", "H -2.88 0.13 1.22", "H -1.44 -1.94 0.94", "H -0.28 -1.32 2.09", "H -0.80 3.07 0.66", "H 0.54 3.61 1.68", "H 0.57 4.05 0.03", "H 2.12 2.10 0.36", "H 0.94 1.26 1.26", "Mo 0.03 3.97 -2.06", "Mo -0.90 -1.23 -2.08", "Mo 2.74 0.11 -4.22", "Mo 0.94 -2.47 -4.24", "Mo 2.75 -3.74 -2.10", "Mo 4.56 -1.18 -2.09", "Mo 3.69 1.39 -2.11", "Mo -1.80 1.37 -2.12", "Mo 1.84 2.67 -4.24", "Mo 0.03 0.08 -4.24", "Mo 3.66 -2.47 -4.23", "Mo 2.78 3.97 -2.15", "Mo 0.04 -3.76 -2.10", "Mo -0.85 2.65 -4.22", "Mo 0.93 -6.32 -2.11", "Mo 5.48 -3.74 -2.10"]}, "run_times": ["the ground state of a slab in VASP, in PBEsol and then RPBE and then r²SCAN (79 atoms): 3,235 s on 16 vCPUs (AMD EPYC).", "a core hole of a slab in VASP, in PBEsol and then RPBE and then r²SCAN, 7 runs (79 atoms): 1,780 to 4,566 s each on 16 vCPUs (AMD EPYC, Intel Xeon)."]}